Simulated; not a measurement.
{"material": "amorphous GaScO₃ on 4H-SiC", "family": "amorphous insulators on GaN and silicon carbide", "design": {"channel": "4H-SiC", "host": "Ga", "guest": "Sc", "share": 0.5, "nitrogen": 0}, "what": "one periodic stack of amorphous GaScO₃ and 4H-SiC(0001), with two interfaces", "formula": "Ga21Sc21C120H24O75Si120", "method": "Quenched from the melt with the learned potential PET-MAD, and partly relaxed in r²SCAN with the channel's inner planes held. The barriers use this stack's line-up, HSE06 edges for the channel, and dielectric-dependent PBE0 edges for the vibrating glass. The channel is two mirrored halves, whose backs are capped with hydrogen and face each other across a gap.", "check_against_measurements": {"summary": "Barriers for holes were compared with 18 photoemission values from three groups, mostly of simple oxides on GaN. A change of insulator within one group's values was 0.63 eV off, against 1.03 eV for predicting no change, but among the metal oxides alone it was hardly better than predicting no change. Barriers for electrons failed the same check (1.6 eV off, no better than no change), and oxynitrides, the interface's own dipole and the other properties are unchecked.", "properties": {"barrier for holes": {"bar": "missed, with an error in a change of 0.63 eV, where 0.5 was allowed and predicting no change gives 1.03", "least_change_taken_as_resolved": "0.65 eV"}}, "failed": {"barrier for electrons": "an error in a change of 1.63 eV, against a bar of 0.50 and 1.60 for predicting no change"}}, "known_limit": "Against 12 measured cases on GaN and SiC, ten of this method's conduction edges were within about 0.8 eV, as often high as low. MgO's was about 3 eV too low, and that of an oxide of Al and Ti 1.5 eV too high. So a change in the barrier for electrons between insulators was no better than predicting none.", "caveats": ["By our own rule, a cell is partly crystallised if its cations' strongest Bragg peak is over half a perfect crystal's. Glassy ones have 0.15 to 0.4 of it, and some lie between.", "The hybrid's gaps of these glasses can miss those of real films by about 2 eV either way. Silica's is 9.9 eV against a measured 8.9 (Afanas'ev and Stesmans, 2000), and MgO's barriers on GaN are 2.3 eV for holes and 0.1 for electrons, against a measured 1.2 and 2.8 (Supardan and colleagues, 2019)."], "quench_ps": 14.1, "partly_crystallised": false, "strongest_bragg_peak_of_the_cations": 0.224, "barriers_ev": {"electrons": -0.074, "holes": 2.373}, "r2scan_gap_at_one_k_point_ev": 2.443, "largest_force_left_ev_angstrom": 0.047, "structure_from_learned_potential": {"lattice_angstrom": [[9.228, 5.328, 0.0], [-9.228, 5.328, 0.0], [0.0, 0.0, 45.996]], "sites_fractional": [["Si", 0.002, 0.5051, 0.5961], ["Si", 0.1704, 0.8372, 0.5969], ["Si", 0.0066, 0.0076, 0.5965], ["Si", 0.1705, 0.3366, 0.5946], ["Si", 0.3323, 0.6692, 0.5953], ["Si", 0.3359, 0.1691, 0.5963], ["Si", 0.5015, 0.5059, 0.5957], ["Si", 0.6683, 0.8378, 0.595], ["Si", 0.5037, 0.0053, 0.5955], ["Si", 0.6687, 0.3373, 0.5966], ["Si", 0.8358, 0.6712, 0.5966], ["Si", 0.8374, 0.173, 0.5963], ["C", 0.167, 0.6707, 0.5821], ["C", 0.3355, 0.0028, 0.5825], ["C", 0.1705, 0.1697, 0.5819], ["C", 0.3351, 0.5036, 0.5817], ["C", 0.5012, 0.8366, 0.582], ["C", 0.5012, 0.3369, 0.5828], ["C", 0.6697, 0.6709, 0.582], ["C", 0.8376, 0.0049, 0.5829], ["C", 0.6705, 0.1714, 0.5823], ["C", 0.8352, 0.5044, 0.5826], ["C", 0.0032, 0.8381, 0.5833], ["C", 0.0031, 0.3383, 0.5823], ["Si", 0.1665, 0.6674, 0.5412], ["Si", 0.3334, 0.0003, 0.5413], ["Si", 0.1672, 0.1668, 0.541], ["Si", 0.3337, 0.5006, 0.5409], ["Si", 0.5, 0.8338, 0.5411], ["Si", 0.5, 0.3338, 0.5415], ["Si", 0.6673, 0.6671, 0.5411], ["Si", 0.8343, 0.001, 0.5414], ["Si", 0.6674, 0.1676, 0.5413], ["Si", 0.8335, 0.5007, 0.5414], ["Si", 0.0005, 0.8341, 0.5416], ["Si", 0.0002, 0.3342, 0.5412], ["C", 0.1667, 0.5, 0.5275], ["C", 0.3333, 0.8333, 0.5275], ["C", 0.1667, 1.0, 0.5275], ["C", 0.3333, 0.3333, 0.5275], ["C", 0.5, 0.6667, 0.5275], ["C", 0.5, 0.1667, 0.5275], ["C", 0.6667, 0.5, 0.5275], ["C", 0.8333, 0.8333, 0.5275], ["C", 0.6667, 1.0, 0.5275], ["C", 0.8333, 0.3333, 0.5275], ["C", 0.0, 0.6667, 0.5275], ["C", 0.0, 0.1667, 0.5275], ["Si", 0.1667, 0.5, 0.4863], ["Si", 0.3333, 0.8333, 0.4863], ["Si", 0.1667, 1.0, 0.4863], ["Si", 0.3333, 0.3333, 0.4863], ["Si", 0.5, 0.6667, 0.4863], ["Si", 0.5, 0.1667, 0.4863], ["Si", 0.6667, 0.5, 0.4863], ["Si", 0.8333, 0.8333, 0.4863], ["Si", 0.6667, 1.0, 0.4863], ["Si", 0.8333, 0.3333, 0.4863], ["Si", 0.0, 0.6667, 0.4863], ["Si", 0.0, 0.1667, 0.4863], ["C", 0.1667, 0.6667, 0.4726], ["C", 0.3333, 0.0, 0.4726], ["C", 0.1667, 0.1667, 0.4726], ["C", 0.3333, 0.5, 0.4726], ["C", 0.5, 0.8333, 0.4726], ["C", 0.5, 0.3333, 0.4726], ["C", 0.6667, 0.6667, 0.4726], ["C", 0.8333, 0.0, 0.4726], ["C", 0.6667, 0.1667, 0.4726], ["C", 0.8333, 0.5, 0.4726], ["C", 0.0, 0.8333, 0.4726], ["C", 0.0, 0.3333, 0.4726], ["Si", 0.1667, 0.6667, 0.4316], ["Si", 0.3333, 0.0, 0.4316], ["Si", 0.1667, 0.1667, 0.4316], ["Si", 0.3333, 0.5, 0.4316], ["Si", 0.5, 0.8333, 0.4316], ["Si", 0.5, 0.3333, 0.4316], ["Si", 0.6667, 0.6667, 0.4316], ["Si", 0.8333, 0.0, 0.4316], ["Si", 0.6667, 0.1667, 0.4316], ["Si", 0.8333, 0.5, 0.4316], ["Si", 0.0, 0.8333, 0.4316], ["Si", 0.0, 0.3333, 0.4316], ["C", 1.0, 0.5, 0.418], ["C", 0.1667, 0.8333, 0.418], ["C", 0.0, 0.0, 0.418], ["C", 0.1667, 0.3333, 0.418], ["C", 0.3333, 0.6667, 0.418], ["C", 0.3333, 0.1667, 0.418], ["C", 0.5, 0.5, 0.418], ["C", 0.6667, 0.8333, 0.418], ["C", 0.5, 1.0, 0.418], ["C", 0.6667, 0.3333, 0.418], ["C", 0.8333, 0.6667, 0.418], ["C", 0.8333, 0.1667, 0.418], ["Si", 1.0, 0.5, 0.3768], ["Si", 0.1667, 0.8333, 0.3768], ["Si", 0.0, 0.0, 0.3768], ["Si", 0.1667, 0.3333, 0.3768], ["Si", 0.3333, 0.6667, 0.3768], ["Si", 0.3333, 0.1667, 0.3768], ["Si", 0.5, 0.5, 0.3768], ["Si", 0.6667, 0.8333, 0.3768], ["Si", 0.5, 1.0, 0.3768], ["Si", 0.6667, 0.3333, 0.3768], ["Si", 0.8333, 0.6667, 0.3768], ["Si", 0.8333, 0.1667, 0.3768], ["C", 0.1667, 0.6667, 0.3631], ["C", 0.3333, 0.0, 0.3631], ["C", 0.1667, 0.1667, 0.3631], ["C", 0.3333, 0.5, 0.3631], ["C", 0.5, 0.8333, 0.3631], ["C", 0.5, 0.3333, 0.3631], ["C", 0.6667, 0.6667, 0.3631], ["C", 0.8333, 0.0, 0.3631], ["C", 0.6667, 0.1667, 0.3631], ["C", 0.8333, 0.5, 0.3631], ["C", 0.0, 0.8333, 0.3631], ["C", 0.0, 0.3333, 0.3631], ["H", 0.1667, 0.6667, 0.3399], ["H", 0.3333, 0.0, 0.3399], ["H", 0.1667, 0.1667, 0.3399], ["H", 0.3333, 0.5, 0.3399], ["H", 0.5, 0.8333, 0.3399], ["H", 0.5, 0.3333, 0.3399], ["H", 0.6667, 0.6667, 0.3399], ["H", 0.8333, 0.0, 0.3399], ["H", 0.6667, 0.1667, 0.3399], ["H", 0.8333, 0.5, 0.3399], ["H", 0.0, 0.8333, 0.3399], ["H", 0.0, 0.3333, 0.3399], ["Si", 0.9993, 0.4992, 0.0003], ["Si", 0.1632, 0.8325, 0.9994], ["Si", 0.9968, 0.0017, 0.9999], ["Si", 0.1626, 0.3344, 0.0019], ["Si", 0.3337, 0.6674, 0.9984], ["Si", 0.3308, 0.1685, 0.9992], ["Si", 0.4961, 0.4988, 0.9998], ["Si", 0.666, 0.8314, 0.998], ["Si", 0.5013, 0.0024, 0.9984], ["Si", 0.6666, 0.3341, 0.9997], ["Si", 0.8325, 0.6652, 0.0005], ["Si", 0.8274, 0.1643, 0.0022], ["C", 0.1668, 0.668, 0.013], ["C", 0.331, 0.0002, 0.0119], ["C", 0.1643, 0.1667, 0.0138], ["C", 0.331, 0.5004, 0.014], ["C", 0.5013, 0.8343, 0.0122], ["C", 0.498, 0.3329, 0.0131], ["C", 0.6652, 0.6657, 0.0127], ["C", 0.8298, 0.997, 0.0136], ["C", 0.6635, 0.1673, 0.0146], ["C", 0.8331, 0.5007, 0.0138], ["C", 0.9979, 0.8345, 0.0134], ["C", 0.9963, 0.3324, 0.0144], ["Si", 0.1671, 0.6672, 0.0543], ["Si", 0.3331, 0.0001, 0.054], ["Si", 0.1664, 0.1665, 0.0548], ["Si", 0.3331, 0.5004, 0.0547], ["Si", 0.5007, 0.8337, 0.0539], ["Si", 0.4995, 0.333, 0.0544], ["Si", 0.6663, 0.6666, 0.0544], ["Si", 0.8322, 0.9987, 0.0547], ["Si", 0.6657, 0.1666, 0.0549], ["Si", 0.8333, 0.5001, 0.0548], ["Si", 0.9998, 0.8336, 0.0546], ["Si", 0.9995, 0.3336, 0.0552], ["C", 0.1667, 0.5, 0.0683], ["C", 0.3333, 0.8333, 0.0683], ["C", 0.1667, 1.0, 0.0683], ["C", 0.3333, 0.3333, 0.0683], ["C", 0.5, 0.6667, 0.0683], ["C", 0.5, 0.1667, 0.0683], ["C", 0.6667, 0.5, 0.0683], ["C", 0.8333, 0.8333, 0.0683], ["C", 0.6667, 1.0, 0.0683], ["C", 0.8333, 0.3333, 0.0683], ["C", 0.0, 0.6667, 0.0683], ["C", 0.0, 0.1667, 0.0683], ["Si", 0.1667, 0.5, 0.1095], ["Si", 0.3333, 0.8333, 0.1095], ["Si", 0.1667, 1.0, 0.1095], ["Si", 0.3333, 0.3333, 0.1095], ["Si", 0.5, 0.6667, 0.1095], ["Si", 0.5, 0.1667, 0.1095], ["Si", 0.6667, 0.5, 0.1095], ["Si", 0.8333, 0.8333, 0.1095], ["Si", 0.6667, 1.0, 0.1095], ["Si", 0.8333, 0.3333, 0.1095], ["Si", 0.0, 0.6667, 0.1095], ["Si", 0.0, 0.1667, 0.1095], ["C", 0.1667, 0.6667, 0.1232], ["C", 0.3333, 0.0, 0.1232], ["C", 0.1667, 0.1667, 0.1232], ["C", 0.3333, 0.5, 0.1232], ["C", 0.5, 0.8333, 0.1232], ["C", 0.5, 0.3333, 0.1232], ["C", 0.6667, 0.6667, 0.1232], ["C", 0.8333, 0.0, 0.1232], ["C", 0.6667, 0.1667, 0.1232], ["C", 0.8333, 0.5, 0.1232], ["C", 0.0, 0.8333, 0.1232], ["C", 0.0, 0.3333, 0.1232], ["Si", 0.1667, 0.6667, 0.1642], ["Si", 0.3333, 0.0, 0.1642], ["Si", 0.1667, 0.1667, 0.1642], ["Si", 0.3333, 0.5, 0.1642], ["Si", 0.5, 0.8333, 0.1642], ["Si", 0.5, 0.3333, 0.1642], ["Si", 0.6667, 0.6667, 0.1642], ["Si", 0.8333, 0.0, 0.1642], ["Si", 0.6667, 0.1667, 0.1642], ["Si", 0.8333, 0.5, 0.1642], ["Si", 0.0, 0.8333, 0.1642], ["Si", 0.0, 0.3333, 0.1642], ["C", 1.0, 0.5, 0.1778], ["C", 0.1667, 0.8333, 0.1778], ["C", 0.0, 0.0, 0.1778], ["C", 0.1667, 0.3333, 0.1778], ["C", 0.3333, 0.6667, 0.1778], ["C", 0.3333, 0.1667, 0.1778], ["C", 0.5, 0.5, 0.1778], ["C", 0.6667, 0.8333, 0.1778], ["C", 0.5, 1.0, 0.1778], ["C", 0.6667, 0.3333, 0.1778], ["C", 0.8333, 0.6667, 0.1778], ["C", 0.8333, 0.1667, 0.1778], ["Si", 1.0, 0.5, 0.219], ["Si", 0.1667, 0.8333, 0.219], ["Si", 0.0, 0.0, 0.219], ["Si", 0.1667, 0.3333, 0.219], ["Si", 0.3333, 0.6667, 0.219], ["Si", 0.3333, 0.1667, 0.219], ["Si", 0.5, 0.5, 0.219], ["Si", 0.6667, 0.8333, 0.219], ["Si", 0.5, 1.0, 0.219], ["Si", 0.6667, 0.3333, 0.219], ["Si", 0.8333, 0.6667, 0.219], ["Si", 0.8333, 0.1667, 0.219], ["C", 0.1667, 0.6667, 0.2327], ["C", 0.3333, 0.0, 0.2327], ["C", 0.1667, 0.1667, 0.2327], ["C", 0.3333, 0.5, 0.2327], ["C", 0.5, 0.8333, 0.2327], ["C", 0.5, 0.3333, 0.2327], ["C", 0.6667, 0.6667, 0.2327], ["C", 0.8333, 0.0, 0.2327], ["C", 0.6667, 0.1667, 0.2327], ["C", 0.8333, 0.5, 0.2327], ["C", 0.0, 0.8333, 0.2327], ["C", 0.0, 0.3333, 0.2327], ["H", 0.1667, 0.6667, 0.2559], ["H", 0.3333, 0.0, 0.2559], ["H", 0.1667, 0.1667, 0.2559], ["H", 0.3333, 0.5, 0.2559], ["H", 0.5, 0.8333, 0.2559], ["H", 0.5, 0.3333, 0.2559], ["H", 0.6667, 0.6667, 0.2559], ["H", 0.8333, 0.0, 0.2559], ["H", 0.6667, 0.1667, 0.2559], ["H", 0.8333, 0.5, 0.2559], ["H", 0.0, 0.8333, 0.2559], ["H", 0.0, 0.3333, 0.2559], ["O", 0.2268, 0.9098, 0.9058], ["Sc", 0.6497, 0.4871, 0.6559], ["Sc", 0.2768, 0.9303, 0.8314], ["Sc", 0.0013, 0.4196, 0.7662], ["Sc", 0.3557, 0.97, 0.6634], ["O", 0.5088, 0.0161, 0.6309], ["O", 0.5334, 0.2891, 0.7437], ["O", 0.6572, 0.4123, 0.7992], ["O", 0.4403, 0.0424, 0.8591], ["O", 0.2351, 0.9332, 0.7486], ["O", 0.169, 0.3263, 0.6302], ["Ga", 0.2417, 0.668, 0.713], ["O", 0.516, 0.1579, 0.9091], ["O", 0.2563, 0.7952, 0.7967], ["Sc", 0.0448, 0.7885, 0.8795], ["Ga", 0.3712, 0.8898, 0.7634], ["Ga", 0.4809, 0.2232, 0.8741], ["O", 0.717, 0.013, 0.7394], ["O", 0.9511, 0.5751, 0.7988], ["Sc", 0.958, 0.4168, 0.8885], ["O", 0.2097, 0.8057, 0.6907], ["O", 0.6726, 0.8173, 0.9612], ["O", 0.8166, 0.5305, 0.6867], ["O", 0.3157, 0.1754, 0.963], ["O", 0.3866, 0.6118, 0.6981], ["Ga", 0.1997, 0.1388, 0.8359], ["O", 0.4948, 0.3937, 0.6876], ["O", 0.3438, 0.6678, 0.9635], ["O", 0.5309, 0.0459, 0.7815], ["O", 0.1279, 0.6146, 0.7468], ["O", 0.8782, 0.3929, 0.8483], ["Sc", 0.9837, 0.2957, 0.8279], ["O", 0.5354, 0.1306, 0.6855], ["Ga", 0.7966, 0.6788, 0.7073], ["O", 0.16, 0.7234, 0.8518], ["O", 0.8442, 0.6573, 0.8545], ["O", 0.6741, 0.3351, 0.9646], ["O", 0.3549, 0.4688, 0.9138], ["Sc", 0.1569, 0.9999, 0.9348], ["O", 0.97, 0.5974, 0.9074], ["Ga", 0.702, 0.5805, 0.8822], ["O", 0.3252, 0.2627, 0.8644], ["Sc", 0.6747, 0.0835, 0.6633], ["Ga", 0.7989, 0.4938, 0.8292], ["Ga", 0.2321, 0.3319, 0.888], ["O", 0.0161, 0.8751, 0.7959], ["O", 0.0966, 0.3594, 0.8701], ["O", 0.8222, 0.1574, 0.9668], ["Sc", 0.5882, 0.8354, 0.712], ["O", 0.8449, 0.1835, 0.6321], ["O", 0.8434, 0.6668, 0.9637], ["Sc", 0.4812, 0.6852, 0.6559], ["Sc", 0.9812, 0.187, 0.9403], ["O", 0.5076, 0.5231, 0.6313], ["O", 0.8468, 0.2513, 0.6877], ["Ga", 0.3206, 0.3457, 0.9462], ["O", 0.6671, 0.3457, 0.6317], ["O", 0.3275, 0.1281, 0.8104], ["O", 0.6673, 0.6965, 0.6804], ["O", 0.6297, 0.4037, 0.8656], ["Ga", 0.8789, 0.1156, 0.7161], ["Sc", 0.4968, 0.2168, 0.7844], ["Ga", 0.4546, 0.4974, 0.7154], ["Sc", 0.6664, 0.1829, 0.9405], ["O", 0.1546, 0.3299, 0.9657], ["O", 0.1298, 0.9606, 0.8528], ["O", 0.742, 0.9309, 0.7996], ["O", 0.1746, 0.836, 0.633], ["O", 0.7868, 0.9856, 0.6853], ["O", 0.0055, 0.5089, 0.632], ["Sc", 0.0319, 0.6778, 0.6621], ["Sc", 0.1209, 0.9381, 0.714], ["O", 0.4165, 0.7985, 0.7364], ["O", 0.9614, 0.8183, 0.6842], ["O", 0.83, 0.4071, 0.7431], ["O", 0.6681, 0.8397, 0.6308], ["O", 0.2701, 0.0973, 0.6888], ["O", 0.8369, 0.6754, 0.6329], ["Ga", 0.1555, 0.2542, 0.722], ["O", 0.9907, 0.0071, 0.9636], ["O", 0.0252, 0.0561, 0.7261], ["O", 0.8565, 0.2394, 0.7921], ["O", 0.3267, 0.1592, 0.6323], ["Ga", 0.7165, 0.0613, 0.7782], ["O", 0.1265, 0.2594, 0.6817], ["Sc", 0.7194, 0.4977, 0.7576], ["O", 0.1431, 0.827, 0.9631], ["Ga", 0.4632, 0.2263, 0.7059], ["O", 0.0177, 0.0199, 0.6331], ["O", 0.1305, 0.462, 0.8058], ["O", 0.4744, 0.8321, 0.9066], ["Ga", 0.1306, 0.6237, 0.8181], ["O", 0.0014, 0.5008, 0.9649], ["Ga", 0.8904, 0.4232, 0.7059], ["Sc", 0.8384, 0.8691, 0.6575], ["O", 0.074, 0.5258, 0.6876], ["O", 0.1585, 0.1905, 0.9181], ["O", 0.0402, 0.1391, 0.8221], ["Ga", 0.0005, 0.6483, 0.9458], ["O", 0.6319, 0.6059, 0.7344], ["O", 0.5154, 0.018, 0.9635], ["O", 0.8653, 0.248, 0.9142], ["O", 0.0112, 0.2928, 0.7351], ["Ga", 0.4139, 0.9554, 0.8979], ["Sc", 0.4743, 0.6855, 0.9314], ["Ga", 0.9188, 0.9619, 0.8032], ["O", 0.4835, 0.4953, 0.9643], ["Ga", 0.1914, 0.1797, 0.6538], ["O", 0.9052, 0.705, 0.7408], ["Ga", 0.8031, 0.784, 0.9389], ["Sc", 0.0234, 0.3518, 0.6573], ["O", 0.5086, 0.8748, 0.6766], ["Sc", 0.0597, 0.7567, 0.7699], ["O", 0.9619, 0.8599, 0.9149], ["O", 0.3221, 0.3629, 0.7395], ["O", 0.3286, 0.6648, 0.6305], ["O", 0.6614, 0.6647, 0.9113]]}, "structure_after_r2scan": {"lattice_angstrom": [[9.228, 5.328, 0.0], [-9.228, 5.328, 0.0], [0.0, 0.0, 45.996]], "sites_fractional": [["Si", 0.0007, 0.502, 0.596], ["Si", 0.1691, 0.8345, 0.5972], ["Si", 0.0041, 0.0043, 0.5962], ["Si", 0.1686, 0.3345, 0.5943], ["Si", 0.3315, 0.667, 0.5954], ["Si", 0.3343, 0.1671, 0.5963], ["Si", 0.5001, 0.5028, 0.5955], ["Si", 0.6666, 0.8348, 0.5952], ["Si", 0.5022, 0.0026, 0.5958], ["Si", 0.6671, 0.3346, 0.5963], ["Si", 0.8342, 0.6678, 0.5965], ["Si", 0.8354, 0.1699, 0.5961], ["C", 0.1661, 0.6684, 0.5823], ["C", 0.3342, 0.0008, 0.5828], ["C", 0.1687, 0.1676, 0.5818], ["C", 0.334, 0.5015, 0.5817], ["C", 0.5002, 0.8346, 0.5821], ["C", 0.4999, 0.3346, 0.5827], ["C", 0.6685, 0.6685, 0.5822], ["C", 0.8356, 0.0022, 0.5829], ["C", 0.6687, 0.1688, 0.5824], ["C", 0.8342, 0.5018, 0.5826], ["C", 0.0018, 0.8354, 0.5835], ["C", 0.0013, 0.3357, 0.5822], ["Si", 0.1663, 0.6671, 0.5413], ["Si", 0.3332, 0.9998, 0.5415], ["Si", 0.167, 0.1664, 0.5409], ["Si", 0.3335, 0.5002, 0.5409], ["Si", 0.4999, 0.8335, 0.5411], ["Si", 0.4997, 0.3333, 0.5414], ["Si", 0.6671, 0.6668, 0.5411], ["Si", 0.8338, 0.0004, 0.5413], ["Si", 0.6671, 0.1671, 0.5413], ["Si", 0.8335, 0.5004, 0.5414], ["Si", 0.0003, 0.8335, 0.5417], ["Si", 0.9999, 0.3338, 0.5411], ["C", 0.1667, 0.5, 0.5275], ["C", 0.3333, 0.8333, 0.5275], ["C", 0.1667, 1.0, 0.5275], ["C", 0.3333, 0.3333, 0.5275], ["C", 0.5, 0.6667, 0.5275], ["C", 0.5, 0.1667, 0.5275], ["C", 0.6667, 0.5, 0.5275], ["C", 0.8333, 0.8333, 0.5275], ["C", 0.6667, 1.0, 0.5275], ["C", 0.8333, 0.3333, 0.5275], ["C", 0.0, 0.6667, 0.5275], ["C", 0.0, 0.1667, 0.5275], ["Si", 0.1667, 0.5, 0.4863], ["Si", 0.3333, 0.8333, 0.4863], ["Si", 0.1667, 1.0, 0.4863], ["Si", 0.3333, 0.3333, 0.4863], ["Si", 0.5, 0.6667, 0.4863], ["Si", 0.5, 0.1667, 0.4863], ["Si", 0.6667, 0.5, 0.4863], ["Si", 0.8333, 0.8333, 0.4863], ["Si", 0.6667, 1.0, 0.4863], ["Si", 0.8333, 0.3333, 0.4863], ["Si", 0.0, 0.6667, 0.4863], ["Si", 0.0, 0.1667, 0.4863], ["C", 0.1667, 0.6667, 0.4726], ["C", 0.3333, 0.0, 0.4726], ["C", 0.1667, 0.1667, 0.4726], ["C", 0.3333, 0.5, 0.4726], ["C", 0.5, 0.8333, 0.4726], ["C", 0.5, 0.3333, 0.4726], ["C", 0.6667, 0.6667, 0.4726], ["C", 0.8333, 0.0, 0.4726], ["C", 0.6667, 0.1667, 0.4726], ["C", 0.8333, 0.5, 0.4726], ["C", 0.0, 0.8333, 0.4726], ["C", 0.0, 0.3333, 0.4726], ["Si", 0.1667, 0.6667, 0.4316], ["Si", 0.3333, 0.0, 0.4316], ["Si", 0.1667, 0.1667, 0.4316], ["Si", 0.3333, 0.5, 0.4316], ["Si", 0.5, 0.8333, 0.4316], ["Si", 0.5, 0.3333, 0.4316], ["Si", 0.6667, 0.6667, 0.4316], ["Si", 0.8333, 0.0, 0.4316], ["Si", 0.6667, 0.1667, 0.4316], ["Si", 0.8333, 0.5, 0.4316], ["Si", 0.0, 0.8333, 0.4316], ["Si", 0.0, 0.3333, 0.4316], ["C", 1.0, 0.5, 0.418], ["C", 0.1667, 0.8333, 0.418], ["C", 0.0, 0.0, 0.418], ["C", 0.1667, 0.3333, 0.418], ["C", 0.3333, 0.6667, 0.418], ["C", 0.3333, 0.1667, 0.418], ["C", 0.5, 0.5, 0.418], ["C", 0.6667, 0.8333, 0.418], ["C", 0.5, 1.0, 0.418], ["C", 0.6667, 0.3333, 0.418], ["C", 0.8333, 0.6667, 0.418], ["C", 0.8333, 0.1667, 0.418], ["Si", 1.0, 0.5, 0.3768], ["Si", 0.1667, 0.8333, 0.3768], ["Si", 0.0, 0.0, 0.3768], ["Si", 0.1667, 0.3333, 0.3768], ["Si", 0.3333, 0.6667, 0.3768], ["Si", 0.3333, 0.1667, 0.3768], ["Si", 0.5, 0.5, 0.3768], ["Si", 0.6667, 0.8333, 0.3768], ["Si", 0.5, 1.0, 0.3768], ["Si", 0.6667, 0.3333, 0.3768], ["Si", 0.8333, 0.6667, 0.3768], ["Si", 0.8333, 0.1667, 0.3768], ["C", 0.1667, 0.6667, 0.3631], ["C", 0.3333, 0.0, 0.3631], ["C", 0.1667, 0.1667, 0.3631], ["C", 0.3333, 0.5, 0.3631], ["C", 0.5, 0.8333, 0.3631], ["C", 0.5, 0.3333, 0.3631], ["C", 0.6667, 0.6667, 0.3631], ["C", 0.8333, 0.0, 0.3631], ["C", 0.6667, 0.1667, 0.3631], ["C", 0.8333, 0.5, 0.3631], ["C", 0.0, 0.8333, 0.3631], ["C", 0.0, 0.3333, 0.3631], ["H", 0.1667, 0.6667, 0.3399], ["H", 0.3333, 0.0, 0.3399], ["H", 0.1667, 0.1667, 0.3399], ["H", 0.3333, 0.5, 0.3399], ["H", 0.5, 0.8333, 0.3399], ["H", 0.5, 0.3333, 0.3399], ["H", 0.6667, 0.6667, 0.3399], ["H", 0.8333, 0.0, 0.3399], ["H", 0.6667, 0.1667, 0.3399], ["H", 0.8333, 0.5, 0.3399], ["H", 0.0, 0.8333, 0.3399], ["H", 0.0, 0.3333, 0.3399], ["Si", 0.9995, 0.4965, 0.0006], ["Si", 0.1633, 0.8297, 0.9997], ["Si", 0.9971, 0.9992, 1.0], ["Si", 0.1631, 0.3321, 0.0017], ["Si", 0.3336, 0.6651, 0.9983], ["Si", 0.3312, 0.1658, 0.9994], ["Si", 0.4961, 0.4964, 0.9998], ["Si", 0.6665, 0.8289, 0.998], ["Si", 0.5019, 0.9999, 0.9983], ["Si", 0.6669, 0.3323, 0.9997], ["Si", 0.8328, 0.6625, 0.0007], ["Si", 0.8283, 0.1623, 0.0022], ["C", 0.167, 0.6657, 0.0131], ["C", 0.3316, 0.998, 0.0118], ["C", 0.1648, 0.1647, 0.0138], ["C", 0.3312, 0.4986, 0.0138], ["C", 0.5014, 0.8321, 0.012], ["C", 0.4984, 0.3311, 0.013], ["C", 0.6654, 0.6633, 0.0126], ["C", 0.8301, 0.995, 0.0135], ["C", 0.6642, 0.1654, 0.0144], ["C", 0.8333, 0.4984, 0.0139], ["C", 0.9982, 0.8324, 0.0134], ["C", 0.997, 0.3303, 0.0144], ["Si", 0.1672, 0.6668, 0.0543], ["Si", 0.3332, 0.9996, 0.054], ["Si", 0.1664, 0.1661, 0.0548], ["Si", 0.3329, 0.4999, 0.0547], ["Si", 0.5007, 0.8333, 0.0538], ["Si", 0.4995, 0.3326, 0.0544], ["Si", 0.6662, 0.6661, 0.0543], ["Si", 0.8321, 0.9983, 0.0547], ["Si", 0.6658, 0.1663, 0.0549], ["Si", 0.8332, 0.4996, 0.0548], ["Si", 0.9997, 0.8333, 0.0546], ["Si", 0.9995, 0.3332, 0.0552], ["C", 0.1667, 0.5, 0.0683], ["C", 0.3333, 0.8333, 0.0683], ["C", 0.1667, 1.0, 0.0683], ["C", 0.3333, 0.3333, 0.0683], ["C", 0.5, 0.6667, 0.0683], ["C", 0.5, 0.1667, 0.0683], ["C", 0.6667, 0.5, 0.0683], ["C", 0.8333, 0.8333, 0.0683], ["C", 0.6667, 1.0, 0.0683], ["C", 0.8333, 0.3333, 0.0683], ["C", 0.0, 0.6667, 0.0683], ["C", 0.0, 0.1667, 0.0683], ["Si", 0.1667, 0.5, 0.1095], ["Si", 0.3333, 0.8333, 0.1095], ["Si", 0.1667, 1.0, 0.1095], ["Si", 0.3333, 0.3333, 0.1095], ["Si", 0.5, 0.6667, 0.1095], ["Si", 0.5, 0.1667, 0.1095], ["Si", 0.6667, 0.5, 0.1095], ["Si", 0.8333, 0.8333, 0.1095], ["Si", 0.6667, 1.0, 0.1095], ["Si", 0.8333, 0.3333, 0.1095], ["Si", 0.0, 0.6667, 0.1095], ["Si", 0.0, 0.1667, 0.1095], ["C", 0.1667, 0.6667, 0.1232], ["C", 0.3333, 0.0, 0.1232], ["C", 0.1667, 0.1667, 0.1232], ["C", 0.3333, 0.5, 0.1232], ["C", 0.5, 0.8333, 0.1232], ["C", 0.5, 0.3333, 0.1232], ["C", 0.6667, 0.6667, 0.1232], ["C", 0.8333, 0.0, 0.1232], ["C", 0.6667, 0.1667, 0.1232], ["C", 0.8333, 0.5, 0.1232], ["C", 0.0, 0.8333, 0.1232], ["C", 0.0, 0.3333, 0.1232], ["Si", 0.1667, 0.6667, 0.1642], ["Si", 0.3333, 0.0, 0.1642], ["Si", 0.1667, 0.1667, 0.1642], ["Si", 0.3333, 0.5, 0.1642], ["Si", 0.5, 0.8333, 0.1642], ["Si", 0.5, 0.3333, 0.1642], ["Si", 0.6667, 0.6667, 0.1642], ["Si", 0.8333, 0.0, 0.1642], ["Si", 0.6667, 0.1667, 0.1642], ["Si", 0.8333, 0.5, 0.1642], ["Si", 0.0, 0.8333, 0.1642], ["Si", 0.0, 0.3333, 0.1642], ["C", 1.0, 0.5, 0.1778], ["C", 0.1667, 0.8333, 0.1778], ["C", 0.0, 0.0, 0.1778], ["C", 0.1667, 0.3333, 0.1778], ["C", 0.3333, 0.6667, 0.1778], ["C", 0.3333, 0.1667, 0.1778], ["C", 0.5, 0.5, 0.1778], ["C", 0.6667, 0.8333, 0.1778], ["C", 0.5, 1.0, 0.1778], ["C", 0.6667, 0.3333, 0.1778], ["C", 0.8333, 0.6667, 0.1778], ["C", 0.8333, 0.1667, 0.1778], ["Si", 1.0, 0.5, 0.219], ["Si", 0.1667, 0.8333, 0.219], ["Si", 0.0, 0.0, 0.219], ["Si", 0.1667, 0.3333, 0.219], ["Si", 0.3333, 0.6667, 0.219], ["Si", 0.3333, 0.1667, 0.219], ["Si", 0.5, 0.5, 0.219], ["Si", 0.6667, 0.8333, 0.219], ["Si", 0.5, 1.0, 0.219], ["Si", 0.6667, 0.3333, 0.219], ["Si", 0.8333, 0.6667, 0.219], ["Si", 0.8333, 0.1667, 0.219], ["C", 0.1667, 0.6667, 0.2327], ["C", 0.3333, 0.0, 0.2327], ["C", 0.1667, 0.1667, 0.2327], ["C", 0.3333, 0.5, 0.2327], ["C", 0.5, 0.8333, 0.2327], ["C", 0.5, 0.3333, 0.2327], ["C", 0.6667, 0.6667, 0.2327], ["C", 0.8333, 0.0, 0.2327], ["C", 0.6667, 0.1667, 0.2327], ["C", 0.8333, 0.5, 0.2327], ["C", 0.0, 0.8333, 0.2327], ["C", 0.0, 0.3333, 0.2327], ["H", 0.1667, 0.6667, 0.2559], ["H", 0.3333, 0.0, 0.2559], ["H", 0.1667, 0.1667, 0.2559], ["H", 0.3333, 0.5, 0.2559], ["H", 0.5, 0.8333, 0.2559], ["H", 0.5, 0.3333, 0.2559], ["H", 0.6667, 0.6667, 0.2559], ["H", 0.8333, 0.0, 0.2559], ["H", 0.6667, 0.1667, 0.2559], ["H", 0.8333, 0.5, 0.2559], ["H", 0.0, 0.8333, 0.2559], ["H", 0.0, 0.3333, 0.2559], ["O", 0.2289, 0.9016, 0.9062], ["Sc", 0.6461, 0.4785, 0.6559], ["Sc", 0.2792, 0.9125, 0.8325], ["Sc", 0.997, 0.402, 0.7668], ["Sc", 0.3556, 0.9562, 0.6644], ["O", 0.5067, 0.0096, 0.6312], ["O", 0.5307, 0.2743, 0.7444], ["O", 0.6545, 0.3951, 0.7995], ["O", 0.4414, 0.0297, 0.8598], ["O", 0.2294, 0.9152, 0.7499], ["O", 0.1649, 0.3239, 0.6301], ["Ga", 0.2363, 0.6519, 0.7134], ["O", 0.5184, 0.1496, 0.9095], ["O", 0.2525, 0.7763, 0.7976], ["Sc", 0.0461, 0.7767, 0.8805], ["Ga", 0.3646, 0.8697, 0.7643], ["Ga", 0.4798, 0.21, 0.8744], ["O", 0.7137, 0.9955, 0.74], ["O", 0.9481, 0.5595, 0.7997], ["Sc", 0.9629, 0.4106, 0.8885], ["O", 0.2058, 0.7903, 0.6912], ["O", 0.6734, 0.8125, 0.961], ["O", 0.8128, 0.5181, 0.6869], ["O", 0.3164, 0.1703, 0.963], ["O", 0.3839, 0.5987, 0.698], ["Ga", 0.1978, 0.1205, 0.836], ["O", 0.4928, 0.3804, 0.6879], ["O", 0.3424, 0.6636, 0.9633], ["O", 0.5258, 0.0256, 0.7823], ["O", 0.1243, 0.5978, 0.7474], ["O", 0.8755, 0.3775, 0.8488], ["Sc", 0.9783, 0.2773, 0.8287], ["O", 0.5371, 0.1198, 0.6858], ["Ga", 0.7939, 0.6662, 0.7076], ["O", 0.1582, 0.7046, 0.8529], ["O", 0.8443, 0.6429, 0.8553], ["O", 0.6744, 0.3325, 0.9645], ["O", 0.3539, 0.4587, 0.9135], ["Sc", 0.158, 0.9925, 0.9353], ["O", 0.9722, 0.5887, 0.9081], ["Ga", 0.7019, 0.5688, 0.8828], ["O", 0.3223, 0.2457, 0.8645], ["Sc", 0.6731, 0.0718, 0.663], ["Ga", 0.7952, 0.4779, 0.8299], ["Ga", 0.2322, 0.3198, 0.8879], ["O", 0.0096, 0.8575, 0.7963], ["O", 0.097, 0.348, 0.8698], ["O", 0.8247, 0.1554, 0.9668], ["Sc", 0.5839, 0.8225, 0.712], ["O", 0.8422, 0.178, 0.632], ["O", 0.844, 0.6616, 0.9639], ["Sc", 0.4788, 0.6752, 0.6556], ["Sc", 0.9824, 0.1799, 0.9406], ["O", 0.5055, 0.5166, 0.6313], ["O", 0.8435, 0.2385, 0.6882], ["Ga", 0.3214, 0.339, 0.9463], ["O", 0.665, 0.341, 0.6315], ["O", 0.3257, 0.1087, 0.8108], ["O", 0.6648, 0.6854, 0.6805], ["O", 0.6259, 0.3924, 0.8658], ["Ga", 0.8749, 0.1006, 0.7165], ["Sc", 0.4947, 0.1987, 0.7848], ["Ga", 0.4508, 0.4834, 0.7154], ["Sc", 0.6705, 0.181, 0.9411], ["O", 0.1553, 0.325, 0.9654], ["O", 0.1297, 0.9426, 0.8526], ["O", 0.7375, 0.9127, 0.8003], ["O", 0.1719, 0.8305, 0.6335], ["O", 0.7831, 0.9726, 0.6856], ["O", 0.0033, 0.5022, 0.6321], ["Sc", 0.0299, 0.6679, 0.6618], ["Sc", 0.1189, 0.9227, 0.7145], ["O", 0.4112, 0.7838, 0.7363], ["O", 0.9583, 0.8057, 0.6846], ["O", 0.8272, 0.3939, 0.7435], ["O", 0.6666, 0.8344, 0.6312], ["O", 0.2727, 0.081, 0.6907], ["O", 0.8339, 0.669, 0.633], ["Ga", 0.1518, 0.2386, 0.7217], ["O", 0.9915, 0.0028, 0.9636], ["O", 0.0219, 0.0413, 0.7256], ["O", 0.8511, 0.2202, 0.7925], ["O", 0.3242, 0.1587, 0.6323], ["Ga", 0.7109, 0.0419, 0.7788], ["O", 0.1236, 0.2476, 0.6815], ["Sc", 0.7141, 0.4815, 0.7579], ["O", 0.1434, 0.8225, 0.9633], ["Ga", 0.4621, 0.2128, 0.7062], ["O", 0.0128, 0.0141, 0.6329], ["O", 0.1231, 0.4432, 0.8062], ["O", 0.4768, 0.8214, 0.9067], ["Ga", 0.1264, 0.6053, 0.8191], ["O", 0.0013, 0.4954, 0.9652], ["Ga", 0.8848, 0.4098, 0.7061], ["Sc", 0.837, 0.858, 0.6573], ["O", 0.0688, 0.5126, 0.688], ["O", 0.1572, 0.1805, 0.918], ["O", 0.0362, 0.1207, 0.8233], ["Ga", 0.0011, 0.6429, 0.9464], ["O", 0.6283, 0.5897, 0.7343], ["O", 0.5178, 0.0148, 0.9633], ["O", 0.8691, 0.2434, 0.9142], ["O", 0.0075, 0.2765, 0.7354], ["Ga", 0.4172, 0.9466, 0.8995], ["Sc", 0.4744, 0.675, 0.9323], ["Ga", 0.9145, 0.945, 0.8042], ["O", 0.4826, 0.4918, 0.9642], ["Ga", 0.1854, 0.1765, 0.6519], ["O", 0.9021, 0.6903, 0.7411], ["Ga", 0.8031, 0.777, 0.9391], ["Sc", 0.0174, 0.3421, 0.6572], ["O", 0.5049, 0.864, 0.6768], ["Sc", 0.0545, 0.7397, 0.7708], ["O", 0.963, 0.8506, 0.9152], ["O", 0.3175, 0.3495, 0.7393], ["O", 0.3291, 0.6624, 0.6306], ["O", 0.6631, 0.6558, 0.9114]]}, "definitions": "The barrier for holes is the channel's valence edge less the insulator's, and that for electrons is the insulator's conduction edge less the channel's. By our own rule, the glass's valence edge passes over one filled level for every 20 anions, which in oxides usually puts it 0.2 to 0.7 eV under the highest, and with nitrogen can put it further. Its conduction edge passes over up to as many empty levels that are spread over fewer than ten atoms.", "run_times": ["r²SCAN and HSE06 on the channel's crystal (8 atoms): 8 s on 16 vCPUs (Intel Xeon).", "melt, quench and vibrations of the glass with PET-MAD, 6 runs (115 atoms): 1,742 to 2,979 s each on 4 vCPUs (AMD EPYC, Intel Xeon).", "r²SCAN relaxation of the glass in the DFT code, 6 runs (115 atoms): 110 to 466 s each on 16 vCPUs (AMD EPYC, Intel Xeon).", "levels of the glass in the DFT code, once with HSE06 and twice with dielectric-dependent PBE0, 6 runs (115 atoms): 327 to 579 s each on 16 vCPUs (AMD EPYC).", "melt and quench of the insulator on the channel with PET-MAD, 10 runs (285 atoms): 1,479 to 2,262 s each on 16 vCPUs (AMD EPYC).", "r²SCAN relaxation of the stack in the DFT code, 10 runs (381 atoms): 180 to 506 s each on 16 vCPUs (AMD EPYC, Intel Xeon)."]}